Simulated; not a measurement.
{"formula": "Rh5CuGa4", "space_group": "P4/mmm", "property": "relaxed structure and formation energy", "method": {"name": "r²SCAN", "program": "dft", "known_error": "On alloys and other crystals with few anions or none in our tests, it missed measured formation enthalpies by 0.05 eV per atom and volumes by 1.5% on average. Its competing phases and elements may have used any of our builds. Put on one zero, their energies agreed within 0.13 meV per atom in nine of ten, but about one magnetic run in fifty ended in another state."}, "notes": ["A learned potential took the relaxation's first steps, and DFT finished it. No distortion of lower symmetry was looked for, except any that an order of spins or orbitals brings, so the crystal may be unstable against one.", "The hull is built from a list of measured and predicted phases of these elements, in the same method. Most of those were relaxed by a learned potential and then loosely by DFT, which in a few left the potential's cell as it was.", "In our tests the cohesive energies of 22 transition metals missed by 0.4 eV per atom on average, and a compound carries its elements' errors in proportion.", "The states at the Fermi level are averaged over about 0.1 eV.", "A label such as Rh1 counts that element's sites, in the structure's order.", "The formation energy is relative to fcc Rh, fcc Cu and α-Ga.", "Our list of phases has no other structure of this formula, so none was compared."], "values": {"formation_energy_eV_per_atom": -0.612, "energy_above_hull_meV_per_atom": 42, "cohesive_energy_eV_per_atom": 4.86, "band_gap_eV": 0.0, "states_at_fermi_level_per_eV_per_atom": 0.3, "unenhanced_sommerfeld_coefficient_mJ_per_K2_per_mol_of_atoms": 0.7, "density_g_per_cm3": 10.66, "volume_Å3_per_atom": 13.35, "magnetic_order": "none", "dimensions_of_bonding": 3, "is_polar": false, "nearest_neighbours_Å": {"Rh–Ga": 2.51, "Rh–Cu": 2.6}, "neighbours": {"Rh1": "8 Ga at 2.61 Å and 6 Rh (2 at 2.97 and 4 at 3.00 Å)", "Rh2": "8 Ga (4 at 2.57 and 4 at 2.66 Å) and 6 Rh (1 at 2.96, 1 at 2.97 and 4 at 3.00 Å)", "Rh3": "4 Ga at 2.51 Å, 4 Cu at 2.60 Å and 6 Rh (1 at 2.96, 4 at 3.00 and 1 at 3.02 Å)", "Cu": "8 Rh at 2.60 Å, 2 Ga at 2.86 Å and 4 Cu at 3.00 Å", "Ga1": "8 Rh (4 at 2.57 and 4 at 2.61 Å) and 6 Ga (4 at 3.00, 1 at 3.04 and 1 at 3.06 Å)", "Ga2": "8 Rh (4 at 2.51 and 4 at 2.66 Å), 1 Cu at 2.86 Å and 5 Ga (4 at 3.00 and 1 at 3.06 Å)"}, "lowest_mixture_of_other_formulas": [{"formula": "Rh6CuGa5", "space_group": "Cmmm", "share_of_atoms": 0.6, "formation_energy_eV_per_atom": -0.674, "structure_is_from": "Alexandria"}, {"formula": "Rh4CuGa3", "space_group": "R-3m", "share_of_atoms": 0.4, "formation_energy_eV_per_atom": -0.626, "structure_is_by_analogy": true}], "energy_above_that_mixture_meV_per_atom": 42}, "structure": {"cell": {"a": 2.996, "c": 14.881}, "sites": [["Rh", "1a", 0, 0, 0], ["Rh", "2g", 0, 0, 0.1996], ["Rh", "2g", 0, 0, 0.3984], ["Cu", "1d", 0.5, 0.5, 0.5], ["Ga", "2h", 0.5, 0.5, 0.1021], ["Ga", "2h", 0.5, 0.5, 0.3075]], "relaxed_in": "r²SCAN", "before_relaxation": {"source": "a calculated one from the Open Quantum Materials Database", "space_group": "P4/mmm", "cell": {"a": 3.029, "c": 15.049}, "sites": [["Rh", "1a", 0, 0, 0], ["Rh", "2g", 0, 0, 0.1998], ["Rh", "2g", 0, 0, 0.3985], ["Cu", "1d", 0.5, 0.5, 0.5], ["Ga", "2h", 0.5, 0.5, 0.1021], ["Ga", "2h", 0.5, 0.5, 0.3073]]}}, "notes_on_the_results": {"notes": ["No lower state came from starting with parallel or opposed spins.", "Its electrons could fill whole bands, but these overlap the next by at least 1.75 eV."]}, "run_times": {"relaxation_and_ground_state": ["The learned potential PET-MAD, first guess at the structure, which DFT may not use (10 atoms): 14 s on 4 vCPUs (AMD EPYC).", "r²SCAN single point, 7 runs (10 atoms): from 8 s (288 k-points, light settings) to 19 s (676 k-points) on 4 vCPUs (AMD EPYC), summing to 1.7 min.", "r²SCAN single point, 4 runs (20 atoms, 144 k-points, spin-polarised, light settings): 11 to 19 s each on 16 vCPUs (AMD EPYC), summing to 58 s.", "r²SCAN relaxation, 2 runs (10 atoms): 9 s (324 k-points, 5 steps) and 11 s (676 k-points, 4 steps) on 16 vCPUs (AMD EPYC).", "r²SCAN single point with band energies (10 atoms, 324 k-points, bands at 169 k-points): 11 s on 16 vCPUs (AMD EPYC).", "Together these used 31 vCPU-minutes."]}}